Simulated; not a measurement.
{"formula": "TlY(SeO4)2", "space_group": "P-3m1", "property": "spin–orbit splittings at the band edges", "method": {"name": "r²SCAN with spin–orbit coupling", "program": "dft", "known_error": "In our tests on 11 semiconductors with no atom heavier than tellurium, r²SCAN's split-off energies were typically 5% under the measured ones (in Carrier and Wei, arXiv:cond-mat/0403409), while its gaps are usually too narrow, and its spin splittings have had only one test against measurement (Sakano et al., arXiv:1205.3005)."}, "notes": ["The bands, and so the gap, were made self-consistent with spin–orbit coupling, with no atom moved.", "The crystal has an inversion, which with time reversal keeps every level twofold, so no band's spins are split.", "The remaining notes are on the crystal's structure and ground state.", "The gap in r²SCAN is typically 20 to 30% too narrow, by our tests."], "caution": "The crystal's structure or ground state is in some doubt; see the notes after the results.", "values": {"r²SCAN_gap_without_the_coupling_eV": 4.82, "r²SCAN_gap_with_the_coupling_eV": 4.75, "valence_top_at": "L", "conduction_bottom_at": "A", "valence_spin_splitting_meV": 0, "valence_spin_splitting_coefficient_α_eV_Å": 0, "conduction_spin_splitting_meV": 0, "conduction_spin_splitting_coefficient_α_eV_Å": 0}, "structure": {"cell": {"a": 5.672, "c": 7.917}, "sites": [["Tl", "1a", 0, 0, 0], ["Y", "1b", 0, 0, 0.5], ["Se", "2d", "1/3", "2/3", 0.2494], ["O", "2d", "1/3", "2/3", 0.0459], ["O", "6i", 0.1769, 0.8231, 0.3245]], "relaxed_in": "r²SCAN", "starting_structure": "a calculated one, made by putting other elements into a structure from the Materials Project or the Crystallography Open Database and relaxing it with the learned potential PET-OMat"}, "ground_state": {"method": "r²SCAN", "program": "dft", "energy_above_hull_meV_per_atom": 10, "magnetic_order": "none"}, "notes_on_the_results": {"notes": ["Without the coupling, neither edge is a threefold level that lies clear of the other bands, so no split-off energy is given.", "The remaining notes are on the crystal's structure and ground state.", "The crystal lies 10 meV per atom above another structure of this formula, one from Alexandria in space group C2/m."]}, "run_times": {"this_property": ["r²SCAN+SOC single point with band energies (12 atoms, 48 k-points, with a search for the band edges over many further k-points): 9 s on 16 vCPUs (Intel Xeon)."]}}